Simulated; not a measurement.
{"formula": "BaPbI", "space_group": "R-3m", "property": "one free layer's structure and bands, and the energy to peel it off the crystal", "method": {"name": "r²SCAN+rVV10", "program": "dft", "known_error": "In our tests its exfoliation energies lay within the wide scatter of measurements for three crystals and 35% under the one measurement for a fourth, and of gapless layers only graphene has been compared, whose work function it put 0.3 eV too low."}, "notes": ["The layer's values leave out spin–orbit coupling.", "The shortest contact between the crystal's layers is I–I.", "The layer was relaxed with about 14 Å of vacuum between its images, keeping its symmetry, and wasn't tested for distortions or unstable vibrations. Its cell is converged to about 0.3% by its stress, with any steps made between relaxations in fixed cells.", "The space group and the ground state are the bulk crystal's, as are the sizes of the errors in the later notes, though their warnings about the method hold for the layer too.", "The remaining notes are on the crystal's structure and ground state.", "The ground state's two gaps alone don't show whether spin–orbit coupling has inverted the bands."], "caution": "The crystal's structure or ground state is in some doubt; see the notes after the results.", "values": {"exfoliation_energy_meV_per_Å2": 10.5, "exfoliation_energy_meV_per_atom": 37, "layer_band_gap_eV": 0.0, "layer_work_function_eV": 4.68, "layer_magnetic_order": "none", "layer_thickness_between_outermost_nuclei_Å": 9.22, "layer_strain_when_freed_percent": -0.4, "layer_spacing_in_the_crystal_Å": 12.33, "shortest_contact_between_layers_Å": 4.28}, "structure": {"free_layer": {"layer_group_in_its_standard_setting": "p-3m1", "cell": {"a": 4.92, "b": 4.92, "gamma": 120.0}, "columns": ["element", "x", "y", "height_Å"], "atoms": [["Ba", 0.0, 0.0, -2.707], ["Ba", 0.0, 0.0, 2.707], ["Pb", 0.6667, 0.3333, -0.631], ["Pb", 0.3333, 0.6667, 0.631], ["I", 0.3333, 0.6667, -4.609], ["I", 0.6667, 0.3333, 4.609]], "relaxed_in": "r²SCAN+rVV10"}, "bulk_crystal": {"cell": {"a": 4.938, "c": 36.996}, "sites": [["Ba", "6c", 0, 0, 0.0728], ["Pb", "6c", 0, 0, 0.3504], ["I", "6c", 0, 0, 0.2099]], "relaxed_in": "r²SCAN+rVV10", "starting_structure": "a calculated one from the Alexandria database"}}, "ground_state": {"method": "r²SCAN+rVV10", "program": "dft", "energy_above_hull_meV_per_atom": 75, "magnetic_order": "none"}, "notes_on_the_results": {"notes": ["The layer's bands touch or nearly do, so in this method any gap is under 0.05 eV.", "The remaining notes are on the crystal's structure and ground state.", "The ground state's bands, in r²SCAN+rVV10, touch or overlap only slightly, and that functional can close a real gap."]}, "run_times": {"this_property": ["r²SCAN+rVV10 single point, 5 runs (6 atoms, 726 k-points): 7 to 24 s each on 16 vCPUs, summing to 65 s.", "r²SCAN+rVV10 single point, 2 runs (6 atoms, cell with vacuum): 6 s (49 k-points) and 9 s (121 k-points) on 4 vCPUs.", "r²SCAN+rVV10 relaxation in a fixed cell, 3 runs (6 atoms, 121 k-points, cell with vacuum, 5 steps): 5 to 7 s each on 16 vCPUs (AMD EPYC), summing to 17 s.", "r²SCAN+rVV10 single point with band energies, 3 runs (6 atoms, 49 k-points, cell with vacuum): from 10 s (bands at 15 k-points) to 12 s (bands at 39 k-points) on 4 vCPUs (AMD EPYC), summing to 32 s.", "r²SCAN+rVV10 single point with band energies, 2 runs (6 atoms, 49 k-points, cell with vacuum): 8 s (bands at 67 k-points) and 17 s (bands at 195 k-points) on 16 vCPUs.", "Together these used 32 vCPU-minutes."]}}